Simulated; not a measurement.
{"formula": "Pd6Cu5Sb", "space_group": "Cmmm", "property": "orbital make-up of the electronic states", "method": {"name": "r²SCAN, with Löwdin's projections of the states", "program": "our DFT code", "known_error": "In our tests on 61 crystals, our DFT code and VASP agreed within 0.05 eV on a centre and 1 point on a share nine times in ten, but another choice of orbitals often changes a share by 10 to 60% of itself, and typically moves a centre by 0.1 eV, or by 0.3 for an early metal's d and 0.7 for a metal's p."}, "notes": ["Our DFT code projects the states on free atoms' orbitals, made orthogonal by Löwdin's method, and our own script averages over energy, so counts and shares are approximate.", "A shell's centre is the mean energy of the middle 80% of its filled states, over all its element's atoms, and its marks are the means around their 10% and 90% points. Its count includes its share of the bonds, so a formally empty shell has one too.", "Energies are from the Fermi level, and states are counted down to −12 eV, or −17 for Sb 5s and Sb 5p. A shell may have gaps between its marks, so its centre is a mean and needn't be a level. Weight in a distant band can pull a mark far out, and the centre too.", "Densities of states are of both spins, and are converged to about 5%, except beside narrow peaks and in dips. Those at the Fermi level are averaged over about 0.1 eV, so beside a steep edge they take in its tail.", "The rest of the states lies in shells that aren't named, such as most elements' outer s, or in no orbital, as between the atoms. Most metals' empty p shells aren't projected on, so their neighbours' counts and shares take in part of that weight.", "These states are calculated without spin–orbit coupling, which would split Sb 5p."], "structure": {"cell": {"a": 4.091, "b": 12.208, "c": 6.701}, "sites": [["Pd", "4k", 0, 0, 0.2425], ["Pd", "8n", 0, 0.3327, 0.2431], ["Cu", "2b", 0.5, 0, 0], ["Cu", "4i", 0, 0.1678, 0], ["Cu", "4j", 0, 0.1754, 0.5], ["Sb", "2c", 0.5, 0, 0.5]], "relaxed_in": "r²SCAN", "starting_structure": "a calculated one from the Open Quantum Materials Database"}, "values": {"filled_shells": {"Pd 4d": {"electrons_per_atom": 9.4, "centre_eV": -3.04, "lower_mark_eV": -5.0, "upper_mark_eV": -1.1}, "Cu 3d": {"electrons_per_atom": 9.8, "centre_eV": -2.26, "lower_mark_eV": -4.0, "upper_mark_eV": -1.1}, "Sb 5s": {"electrons_per_atom": 1.5, "centre_eV": -10.52, "lower_mark_eV": -11.7, "upper_mark_eV": -2.7}, "Sb 5p": {"electrons_per_atom": 3.3, "centre_eV": -4.98, "lower_mark_eV": -6.8, "upper_mark_eV": -1.1}}, "states_at_the_fermi_level_per_eV_per_atom": 0.3, "mean_states_per_eV_per_atom_in_ranges_from_the_fermi_level": {"−1.5 to 0 eV": 1.32, "−0.3 to 0 eV": 0.29, "0 to 0.3 eV": 0.27, "0 to 1.5 eV": 0.3}, "shares_at_the_fermi_level_percent": {"Pd 4d": 36, "Cu 3d": 20, "Sb 5p": 13, "Sb 5s": 2, "the rest": 28}, "states_at_the_fermi_level_per_eV_per_atom_of_its_element": {"Pd 4d": 0.21, "Cu 3d": 0.14, "Sb 5s": 0.082, "Sb 5p": 0.46}}, "ground_state": {"method": "r²SCAN", "program": "our DFT code", "energy_above_hull_meV_per_atom": 0, "magnetic_order": "none"}, "notes_on_the_results": {"notes": ["Within 1.5 eV of the Fermi level the density of states, per eV and atom and averaged over about 0.1 eV, is highest (3.24) at the lower end of that range. Within 1.5 eV of the Fermi level it is lowest (0.27) at +0.15 eV."]}, "run_times": {"this_property": ["Our DFT code, r²SCAN single point with density of states (12 atoms, 486 k-points, 2,890-point k-mesh for the density of states): 64 s on 16 vCPUs (AMD EPYC)."]}}